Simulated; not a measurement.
{"formula": "Sr2NbO4", "space_group": "I4/mmm", "property": "optical response and colour of a metal", "method": {"name": "r²SCAN", "program": "dft", "known_error": "In our tests on 21 metals, its reflectance near 633 nm missed the measured one by 4 percentage points in the median, but by 19 to 28 in copper, TiN and AuAl₂, and in an earlier test by 38 in VN."}, "notes": ["The spectrum is that of independent particles, without local fields or spin–orbit coupling. The free electrons' damping isn't calculated, but taken as 0.1 eV. The transitions between bands are smeared by 0.1 eV, and their lifetimes, which would smooth peaks and dips, are left out.", "A reflectance is a flat surface's at normal incidence, and the colour is that of its mirror reflection in daylight. They and ε are means over polarisations. The film is free-standing and has that mean ε, and the sunlight is AM1.5G. The sphere is far smaller than the wavelength, and a value for a range is a mean over photon energy. The dip is the lowest clear local minimum from 390 to 750 nm, and its place is only rough.", "These are the figures of the magnetic order that is given, and can change much with that order. The plasma energy and colour can be far off if the moments are false.", "The lowest plasmon is taken as the first energy at which ε₁ rises through zero with an ε₂ under 2, or under 5 if that zero is sharp. The strongest peak of energy loss can lie far higher.", "The remaining notes are on the crystal's structure and ground state.", "Without a U, r²SCAN can turn an insulating oxide or halide with moments into a metal.", "r²SCAN can give a metal moments that are too large, or that the real one lacks, and can choose the wrong order."], "caution": "Some of these results are doubtful; see the notes after them.", "values": {"unscreened_plasma_energy_of_free_electrons_eV": 2.97, "least_unscreened_plasma_energy_over_polarisations_eV": 0.3, "polarisation_of_plasmon_and_onset": "across c", "lowest_plasmon_eV": 1.73, "interband_onset_eV": null, "width_of_clear_window_above_plasmon_eV": 2.62, "reflectance_percent": {"450 nm": 8, "550 nm": 7, "633 nm": 5, "650 nm": 5}, "permittivity_at_633_nm": {"ε1": 2.0, "ε2": 0.61}, "dip_in_reflectance": {"wavelength_nm": 630, "reflectance_percent": 5}, "interband_ε2": {"0.5 eV": 0.99, "0.75 eV": 8.0, "1 eV": 0.43, "1.25 eV": 0.19, "1.5 eV": 0.12, "2 eV": 0.49, "3 eV": 0.24, "5 eV": 3.9}, "colour_CIELAB": {"L*": 31, "a*": -4, "b*": -5, "C*": 6}, "sunlight_absorbed_by_an_opaque_piece_percent": 66, "daylight_through_a_10_nm_film_percent": 93, "width_of_hyperbolic_range_eV": 0.58, "absorption_of_a_small_sphere_in_water_um2_per_um3": {"400 to 700 nm": 4.0, "700 to 1350 nm": 27}, "mean_interband_ε2_from_800_to_2500_nm": 1.8}, "structure": {"cell": {"a": 4.006, "c": 12.738}, "sites": [["Sr", "4e", 0, 0, 0.3532], ["Nb", "2a", 0, 0, 0], ["O", "4c", 0, 0.5, 0], ["O", "4e", 0, 0, 0.1635]], "relaxed_in": "r²SCAN", "starting_structure": "a calculated one from the Alexandria database"}, "ground_state": {"method": "r²SCAN", "program": "dft", "energy_above_hull_meV_per_atom": 28, "magnetic_order": "antiferromagnetic"}, "notes_on_the_results": {"notes": ["The free electrons' plasma energy is 2.97 eV (3.6 across c and 0.3 along c). The plasmon is given for light polarised across c, where the crystal conducts best. With the transitions between bands, the lowest plasmon lies at 1.73 eV, where that polarisation's ε₁ rises through zero and ε₂, with the free electrons' part, is 0.50. By axis, the lowest plasmons are: 1.73 eV across c and 1.05 eV along c.", "Up to 8 eV, the mean ε₂ of the transitions between bands has local peaks of 8.1 at 0.8 eV, 0.66 at 2.4 eV, 5.0 at 5.2 eV and 3.8 at 6.6 eV. For light polarised across c, the ε₂ of the transitions between bands is already over 1 at 0.3 eV, the lowest energy that is looked at, so no onset is given. But it falls under 1 higher up. Counting only energies below 5 eV, it stays there longest from 0.85 eV, and that stretch ends at 4.35 eV. It stays under 1 from the plasmon up to 4.35 eV, which is a clear window of 2.62 eV.", "At 633 nm, depending on the polarisation, it reflects 2% across c and 11% along c, a contrast of 8 points by the unrounded values.", "Between 0.5 and 5 eV, a small sphere of it in water absorbs with its most prominent peak at 1.33 eV, where its cross-section for each volume is 128 μm² per μm³ and ε is −3.5 + 0.74i for the polarisation that absorbs most. The sphere's plasmon needs ε₁ near −3.5 and a small ε₂.", "From 1.07 eV to 1.65 eV the crystal is hyperbolic: ε₁ is negative for one polarisation and positive for another, and in both larger in size than ε₂. The loss matters least at 1.12 eV, where ε is −6.7 + 1.2i across c and 1.2 + 0.20i along c. Its lower end is set by the positive ε₁, and just beyond it ε is 0.23 + 0.27i along c. Its upper end is set by the negative ε₁, and just beyond it ε is −0.42 + 0.49i across c. The next widest such range is from 0.30 to 0.68 eV.", "Along the direction that has next to no free electrons, ε₁ is negative near 1.0 eV, just above a strong transition between bands. Local fields would move that resonance up, and its lifetime, which the smearing here gives no far tail, would weaken it. So a contrast, a colour or a hyperbolic range that rests on it is unreliable."]}, "run_times": {"this_property": ["r²SCAN single point with independent-particle optics (14 atoms, 432 k-points, 93 empty bands, spin-polarised): 15 min on 16 vCPUs (AMD EPYC)."]}}